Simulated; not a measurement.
{"formula": "Ba3SrF8", "space_group": "I4/mmm", "property": "lattice thermal conductivity", "of": {"temperature_K": 600}, "method": {"name": "the phonons' Boltzmann equation with three-phonon, four-phonon and isotope scattering, and wave-like tunnelling between branches, on forces from r²SCAN", "program": "The DFT code, phono3py 4.13 and FourPhonon 1.3, with our own scripts for the force constants", "known_error": "In our tests near 300 K, some in PBEsol, crystals that were too anharmonic for this method or had imaginary modes came out at 0.3 to 4 times the measured value."}, "notes": ["Ba and Sr are ordered here on sites with like surroundings, over which a real sample may mix them at random. The conductivity is the ordered model's. Scattering by disorder is left out, so the disordered alloy's may be several times lower, above all where it mixes unlike masses.", "An element's sites are numbered in the order in which the structure lists them.", "Wavevectors q are in the reciprocal axes of the conventional cell.", "The remaining notes are on the crystal's structure and ground state.", "The gap of a halide in r²SCAN is typically 25 to 35% too narrow, by our tests."], "caution": "Some of these results are doubtful; see the notes after them.", "values": {"conductivity_W_per_m_K": null}, "structure": {"cell": {"a": 6.097, "c": 12.177}, "sites": [["Ba", "2a", 0, 0, 0], ["Ba", "4d", 0, 0.5, 0.25], ["Sr", "2b", 0, 0, 0.5], ["F", "16m", 0.2416, 0.2416, 0.3788]], "relaxed_in": "r²SCAN", "starting_structure": "a calculated one, made by putting other elements into a structure from the Materials Project or the Crystallography Open Database and relaxing it with the learned potential PET-OMat"}, "ground_state": {"method": "r²SCAN", "program": "dft", "energy_above_hull_meV_per_atom": 10, "magnetic_order": "none"}, "notes_on_the_results": {"notes": ["The conductivity isn't settled, since in displacements as large as thermal motion's at 600 K the cubic forces are 32.3% of the harmonic ones, and we trust force constants of the lattice at rest only up to 30%. Its phonons' widths are on average 6.8% of their frequencies. The fitted force constants give no imaginary phonon.", "The solution itself came to 2.43 W/(m K), as a mean over directions. That and the figures below may be far off, and count as no values. In our tests, crystals that were too anharmonic mostly came out at 0.4 to 0.9 times their measured conductivities, but CuI at 4 times. The force constants were fitted to the forces in 76 randomly displaced supercells, with Born charges found by perturbation theory with r²SCAN.", "By direction, the solution came to 2.45 W/(m K) in the plane of a and b, and 2.40 along c.", "The heat capacity is 2.15 MJ/(m³ K). In displacements as large as classical thermal motion's, the cubic forces are 32% of the harmonic ones. The strongest bonds set that figure, which says little of a loosely held atom. Over all the modes, most of which carry little heat, the phonons' widths are on average 6.8% of their frequencies. Four-phonon collisions make 13% of the scattering of those that carry the heat.", "Half of the heat is carried by phonons below 44 cm⁻¹, and nine tenths below 114, in a spectrum that reaches 351. Half is carried by free paths of over 25 nm, in modes that hold 0.75% of the heat capacity. Half is carried by phonons that are faster than 2.3 km/s, and half by those that live longer than 7.3 ps. These medians follow whichever modes still carry the heat, so more scattering can raise them.", "By frequency, in steps of 20 cm⁻¹ from zero, the shares of the heat are 12, 35, 19, 14, 7, 3, 2, 1, 1 and 2%, with 4% above 200. By branch, counted from the lowest at each wavevector, the first 6 carry 29, 21, 30, 2, 2 and 2%, and the other 30 together 14%.", "These are the 8 modes with the largest shares of the heat on this mesh of 810 wavevectors, each with its number of equivalent wavevectors, its frequency, speed and lifetime, and their joint share: branch 3 at q = (1/9, 0, 0), ×4, 27 cm⁻¹, 4.5 km/s, 36 ps, 6.1%; branch 1 at q = (1/9, 0, 1/5), ×8, 19 cm⁻¹, 2.3 km/s, 68 ps, 5.0%; branch 3 at q = (1/9, 0, 1/5), ×8, 37 cm⁻¹, 4.4 km/s, 15 ps, 3.9%; branch 3 at q = (0, 0, 1/5), ×2, 25 cm⁻¹, 4.5 km/s, 43 ps, 3.2%; branch 1 at q = (1/9, 1/9, 0), ×4, 20 cm⁻¹, 2.3 km/s, 68 ps, 2.6%; branch 2 at q = (1/9, 1/9, 1/5), ×8, 24 cm⁻¹, 2.2 km/s, 34 ps, 2.1%; branch 1 at q = (1/9, 1/9, 1/5), ×8, 24 cm⁻¹, 2.2 km/s, 29 ps, 1.8%; branch 3 at q = (1/9, 1/9, 0), ×4, 39 cm⁻¹, 4.4 km/s, 13 ps, 1.7%. The modes nearest Γ also stand for the longer waves that the mesh misses, so their shares, and those of the lowest frequencies, depend on the mesh.", "It would be 15% higher without four-phonon scattering, the same with one isotope of each element, and the same by relaxation times. Tunnelling between modes gives 15% of it, or 0.35 W/(m K), which is left out of the shares of the heat above. Our own correction for the longest sound waves, which phono3py's mesh samples poorly, gives 11% of the conductivity. In grains of 100 nm, whose walls scatter every phonon, it is 1.86 W/(m K), or 77% as much. That includes 0.35 W/(m K) of tunnelling, which was calculated again with the walls' scattering added to the modes' widths. Of the heat in those grains, tunnelling aside, half is carried below 56 cm⁻¹ and nine tenths below 146, and the lowest three branches carry 73%. With tunnelling, the conductivity within such a grain is 1.88 W/(m K) along a, 1.88 along b and 1.82 along c. Tunnelling isn't calculated again for the mean values without four-phonon scattering and with one isotope of each element, but is held at 0.35 W/(m K).", "By the fitted force constants, the lowest optical mode at Γ is 99 cm⁻¹, moving the atoms mostly perpendicular to c, with 86% of its kinetic energy on Ba (45% on Ba2 and 41% on Ba1) and 11% on Sr; and the lowest mode of the waves that double the cell, at the zone-boundary point q = (0, 0, 1), is 60 cm⁻¹, moving the atoms mostly perpendicular to c, with 82% of its kinetic energy on Ba (82% on Ba2) and 18% on F. A mode can be low because its atoms are heavy, so these shares needn't show which atom is held most loosely.", "At 600 K its phonons are strongly damped. Heat then also shifts their frequencies, which is left out, and can change the value by a third or more.", "A separate calculation of its harmonic spectrum, by frozen waves, found no imaginary mode at its own wavevectors."]}, "run_times": {"this_property": ["Drawing of randomly displaced supercells: 2 s on 4 vCPUs (Intel Xeon).", "r²SCAN single point, 52 runs: from 6 s (60 atoms, 4 k-points) to 16 s (60 atoms, 9 k-points) on 16 vCPUs (AMD EPYC), summing to 7.9 min.", "r²SCAN single point, 28 runs: from 9 s (36 atoms, 4 k-points) to 19 s (48 atoms, 4 k-points) on 4 vCPUs (AMD EPYC), summing to 6.5 min.", "r²SCAN DFPT permittivity and Born charges with their ground state (12 atoms, 75 k-points, further k-points of its own for the field's response): 8 s on 16 vCPUs (AMD EPYC).", "phono3py and FourPhonon, phonon Boltzmann transport with three-phonon scattering and randomly sampled four-phonon processes, after a fit of force constants to given forces (12 atoms, 810 three-phonon q-points): 3.7 min on 16 vCPUs (AMD EPYC).", "Together these used 3.6 vCPU-hours."]}}